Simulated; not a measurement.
{"formula": "Sr4Pd2Bi5", "space_group": "P2/m", "property": "plasma frequency and Fermi velocity", "method": {"name": "r²SCAN+rVV10", "program": "The DFT code and BoltzTraP2 26.3.1", "known_error": "In our tests on 28 metals, its plasma frequencies missed the measured ones by 13% in the median and were mostly too high, most of all in the magnets Fe and FeSn, at 1.7 and 2.6 times the measured."}, "notes": ["BoltzTraP2 interpolated the bands from 9799 irreducible k-points. The sums over the Fermi surface are at 300 K, without spin–orbit coupling. The plasma frequency is Drude's, unscreened. All electrons are taken to have one mean free path λ, which isn't calculated. Correlations that make electrons heavier are left out."], "structure": {"cell": {"a": 7.839, "b": 4.672, "c": 9.407, "beta": 91.42}, "sites": [["Sr", "2m", 0.2597, 0, 0.5949], ["Sr", "2m", 0.2817, 0, 0.1349], ["Pd", "2n", 0.4221, 0.5, 0.3696], ["Bi", "1b", 0, 0.5, 0], ["Bi", "2n", 0.0767, 0.5, 0.3438], ["Bi", "2n", 0.3788, 0.5, 0.8641]], "relaxed_in": "r²SCAN+rVV10", "starting_structure": "a calculated one from the Alexandria database"}, "values": {"plasma_frequency_eV": 2.8, "rms_fermi_velocity_1e5_m_per_s": 4.74, "resistivity_times_mean_free_path_1e-16_ohm_m2": 35.6, "lowest_plasma_frequency_eV": 2.42, "highest_plasma_frequency_eV": 3.38, "resistivity_times_mean_free_path_along_best_axis_1e-16_ohm_m2": 26.2, "resistivity_times_mean_free_path_along_worst_axis_1e-16_ohm_m2": 46.4}, "ground_state": {"method": "r²SCAN+rVV10", "program": "dft", "energy_above_hull_meV_per_atom": 82, "magnetic_order": "none"}, "notes_on_the_results": {"notes": ["The plasma frequency is 3.38 eV at 5° from [10−1], 2.50 at 5° from [101] and 2.42 along b, with a root mean square of 2.80. On their own k-mesh, these sums have 0.42 states per eV and atom at the Fermi level.", "The resistivity times λ is 26.2 × 10⁻¹⁶ Ω m² at 9° from [10−1], 40.9 at 19° from [101] and 46.4 along b, with a harmonic mean of 35.6."]}, "run_times": {"this_property": ["r²SCAN+rVV10 single point with band energies, 19 runs (11 atoms, 140 k-points): from 13 s (bands at 66 k-points) to 69 s (bands at 1,155 k-points) on 16 vCPUs (AMD EPYC), summing to 13 min.", "BoltzTraP2, band interpolation and Boltzmann transport, 4 runs (11 atoms, 6 bands): from 4 s (66 irreducible k-points) to 9 s (1,220 irreducible k-points) on 4 vCPUs (AMD EPYC), summing to 23 s.", "BoltzTraP2, band interpolation and Boltzmann transport, 2 runs (11 atoms, 6 bands): 29 s (3,466 irreducible k-points) and 4.2 min (9,799 irreducible k-points) on 32 vCPUs (Intel Xeon).", "Together these used 6.0 vCPU-hours."]}}